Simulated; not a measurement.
{"material": "amorphous SiO₂/largely crystalline HfO₂ with an oxide layer of 75% Y and 25% Ga", "family": "dipole layers between amorphous silica and largely crystalline hafnia", "design": {"dopant": "Ga", "codopant": "Y", "share": 75}, "added_cations_1e14_per_cm2": {"Ga": 1.81, "Y": 5.44}, "method": "Learned potentials made this structure. NEP89 quenched the two films, and PET-MAD relaxed them, and then, with every mass set to 25 u, melted the middle of the stack at 5000 K, held it at 3200 K for 4.5 ps, cooled it to 1400 K in 9 ps and then to 100 K, and relaxed it. r²SCAN at 500 eV (PAW, Γ point, dipole correction) then relaxed it for up to 12 steps, towards 0.12 eV/Å. Atoms tagged 0 stayed where the potentials put them, and those tagged 2 moved as one body. The undoped stacks' and crystalline oxides' values were calculated beforehand in the DFT code, with the same PAW files. A threshold shift is the vacuum step of a blank, which is the same stack with a layer of HfO₂, less this stack's.", "check_against_measurements": "This method missed its check: for six elements, differences between mean shifts were 0.32 V off, where 0.25 was allowed and predicting no change gives 0.44. That supports a large change's direction, and not its size. The other quantities are unchecked. No measured shift was compared for Ga. Measured with Y alone, in other stacks: −0.14 V for 0.1 nm of its oxide, and −0.22 V for 0.7 nm (Zheng et al., IEEE Transactions on Electron Devices, 2022).", "limits": "There is no silicon channel, gate metal or fixed charge, and the layer was put at the interface by hand. The potentials have no explicit long-range electrostatics. PET-MAD's energies favour large dipoles more than r²SCAN's do, so it probably exaggerates differences between layers. The slab's free faces can set its gap. The melt's height is fixed by an assumed volume for each oxide, which the added thickness mostly repeats.", "note": "This is one small glass. Its step scatters from glass to glass by 0.6 to 1.2 V, depending on the layer, so only the mean of many is a prediction. A state's shares are as the DFT code divides it among the atoms, and another division would give other shares.", "zero_of_the_shifts": "The blank only adds HfO₂ to HfO₂, which should shift nothing, yet its vacuum step lies 0.26 ± 0.05 V from that of the stack with no layer, for an unknown cause. So the zero of these shifts is unsure by about that much, and those from the blank were mostly more negative than the measured ones. This layer's mean shift is negative from the blank and positive from the stack with no layer, so the calculation doesn't show which way it moves a threshold.", "threshold_shift_of_all_cells_V": {"mean": -0.229, "standard_error": 0.067, "cells": 128, "mean_from_the_stack_with_no_layer": 0.036}, "r2SCAN": {"vacuum_step_hafnia_less_silica_eV": -1.614, "slab_gap_eV": 4.099, "highest_filled_state_shares": {"O": 0.96, "Si": 0.0, "Hf": 0.03, "Y": 0.01, "Ga": 0.0}, "lowest_empty_state_shares": {"O": 0.42, "Si": 0.0, "Hf": 0.52, "Y": 0.01, "Ga": 0.05}, "threshold_shift_V": 0.006, "largest_force_left_eV_per_angstrom": 0.297, "dopants": {"Ga": {"effective_coordination_number": 3.86, "oxygen_bond_angstrom": 1.872, "share_of_its_oxygens_on_Si": 0.5, "share_of_its_oxygens_on_Hf": 0.75}, "Y": {"effective_coordination_number": 5.3, "oxygen_bond_angstrom": 2.27, "share_of_its_oxygens_on_Si": 0.42, "share_of_its_oxygens_on_Hf": 0.68}}, "Si_O_Si_bridges": 40, "oxygens_on_one_Si": 16, "O_O_bonds": 0}, "structure_from_the_learned_potentials": {"cell_angstrom": [10.5, 10.5, 29.0], "elements": "O O O Si O Si O Si O O O Si Si O Si O Si O O Si O O O Si Si O O O Si Si O Si O Si O Si O Si O Si O O Si O Si O O O O Si O O O O O O O O O O Si O Si O Si O O O O O Si O Hf Hf O Hf O O O O O O Hf O Hf Hf O Hf O Hf O O O O O Hf Hf Hf O O Hf O Hf O O O O Hf Hf O O O Hf O O O Hf O O Hf O O O Hf O O O O O O Hf O Hf O O O Hf O O Hf O O Hf O O O Y Y O Y Y Ga O O O Y Ga Y O O O O O O", "tags": "11101001101000111110100100000011100101010110010010110101001111001000111022211212212212111122111211121212112121212212112221222121211121221212122111111111111111111111", "positions_angstrom": [[2.725, 5.933, 10.071], [1.742, 2.778, 13.498], [4.568, 0.299, 9.827], [3.048, 6.274, 8.492], [6.007, 6.368, 10.131], [3.704, 4.766, 6.026], [3.866, 1.414, 7.537], [4.767, 0.163, 15.052], [3.056, 0.36, 15.339], [5.513, 8.206, 5.412], [5.204, 9.236, 15.684], [8.765, 9.824, 6.344], [5.03, 0.634, 8.354], [2.208, 0.648, 5.588], [1.588, 9.297, 11.746], [8.456, 7.195, 10.63], [5.711, 7.494, 8.98], [1.868, 5.092, 12.356], [8.405, 1.406, 9.889], [8.962, 6.721, 6.536], [5.49, 7.166, 17.201], [8.94, 5.704, 7.815], [10.147, 10.12, 5.5], [2.817, 6.342, 11.659], [7.987, 1.631, 8.331], [7.657, 6.452, 5.565], [0.04, 3.918, 8.972], [5.44, 9.821, 7.462], [5.764, 9.775, 5.855], [8.961, 4.293, 8.612], [4.614, 4.322, 16.656], [8.208, 8.723, 10.12], [0.397, 1.273, 9.426], [3.611, 1.467, 5.936], [2.461, 5.691, 5.423], [6.293, 8.241, 16.388], [8.666, 0.412, 7.534], [7.943, 0.848, 11.338], [1.766, 6.825, 7.67], [0.477, 10.162, 9.106], [6.324, 6.992, 7.609], [8.015, 4.606, 9.909], [2.419, 3.494, 12.178], [6.371, 1.542, 8.404], [6.106, 6.777, 6.004], [6.77, 1.827, 11.818], [8.414, 3.063, 7.682], [5.112, 5.533, 5.6], [1.539, 9.532, 10.157], [1.471, 6.856, 6.061], [6.757, 8.7, 9.361], [9.57, 9.327, 9.447], [4.819, 0.511, 5.26], [4.208, 6.283, 12.444], [8.879, 8.308, 6.94], [3.988, 3.265, 12.202], [3.632, 4.993, 7.647], [3.628, 3.132, 5.614], [2.446, 0.022, 12.444], [9.875, 3.143, 11.398], [9.75, 10.322, 13.44], [7.805, 9.742, 11.336], [1.202, 9.896, 6.006], [1.726, 8.403, 5.527], [7.447, 5.905, 10.729], [1.096, 9.805, 7.611], [4.09, 7.516, 8.69], [7.354, 10.024, 5.528], [7.072, 7.359, 15.151], [1.877, 2.928, 10.75], [0.353, 2.783, 10.168], [10.402, 6.494, 5.794], [4.191, 9.332, 23.306], [9.447, 9.327, 23.318], [5.337, 0.579, 23.74], [3.234, 8.921, 19.666], [1.508, 4.083, 20.118], [0.411, 2.327, 21.922], [9.179, 3.272, 18.757], [5.663, 5.831, 21.921], [5.333, 4.082, 23.735], [4.173, 7.195, 19.585], [4.187, 5.828, 23.306], [8.193, 2.327, 21.735], [6.244, 3.089, 16.237], [1.528, 0.579, 22.204], [7.194, 7.412, 19.942], [0.496, 5.131, 14.195], [7.103, 4.352, 20.054], [2.538, 0.315, 17.354], [0.414, 9.329, 21.923], [8.188, 5.831, 21.735], [1.877, 0.729, 20.048], [8.73, 0.688, 18.679], [4.065, 4.27, 19.43], [1.523, 7.578, 22.2], [2.557, 4.356, 16.832], [3.998, 2.155, 19.547], [5.348, 1.336, 15.968], [2.897, 0.584, 23.679], [0.359, 7.552, 18.164], [0.09, 7.573, 23.733], [2.681, 5.713, 19.718], [5.333, 7.579, 23.737], [8.989, 1.024, 12.622], [0.716, 3.541, 17.051], [8.151, 0.579, 23.697], [9.136, 7.534, 15.094], [4.188, 2.328, 23.308], [4.08, 0.118, 18.84], [2.936, 5.826, 21.717], [9.992, 5.883, 15.99], [1.524, 4.077, 22.201], [2.942, 9.34, 21.718], [9.551, 3.835, 14.538], [5.668, 9.332, 21.927], [7.601, 2.256, 19.471], [7.309, 4.67, 17.163], [2.894, 4.08, 23.674], [9.445, 2.325, 23.318], [0.408, 5.826, 21.918], [5.808, 2.444, 18.583], [8.148, 7.58, 23.692], [6.779, 4.08, 22.217], [0.09, 4.076, 23.736], [6.79, 0.468, 20.193], [2.941, 2.327, 21.717], [9.63, 5.995, 18.667], [2.894, 7.581, 23.669], [2.149, 8.936, 17.961], [7.911, 9.353, 19.398], [8.768, 9.506, 14.422], [9.442, 5.825, 23.317], [2.004, 5.987, 17.845], [8.147, 4.078, 23.691], [8.197, 9.337, 21.736], [9.25, 4.077, 16.816], [0.094, 0.576, 23.738], [1.606, 7.545, 20.069], [6.783, 0.58, 22.221], [0.688, 0.793, 17.323], [5.667, 2.329, 21.928], [6.778, 7.58, 22.218], [8.194, 2.292, 16.342], [0.094, 9.418, 12.403], [0.236, 0.541, 14.521], [0.598, 2.302, 19.044], [5.713, 5.73, 13.816], [6.473, 3.802, 14.389], [5.684, 5.491, 18.455], [9.232, 0.231, 16.548], [1.902, 1.002, 13.936], [9.729, 8.728, 19.232], [7.404, 9.091, 17.295], [2.859, 2.342, 17.95], [8.226, 3.361, 12.86], [8.327, 5.85, 19.879], [4.615, 1.248, 11.708], [2.13, 7.787, 11.972], [7.284, 5.403, 12.272], [10.161, 8.516, 16.517], [5.001, 0.237, 13.512], [2.233, 5.139, 15.118], [10.112, 6.783, 13.585]]}, "structure_after_r2SCAN": {"cell_angstrom": [10.5, 10.5, 29.0], "elements": "O O O Si O Si O Si O O O Si Si O Si O Si O O Si O O O Si Si O O O Si Si O Si O Si O Si O Si O Si O O Si O Si O O O O Si O O O O O O O O O O Si O Si O Si O O O O O Si O Hf Hf O Hf O O O O O O Hf O Hf Hf O Hf O Hf O O O O O Hf Hf Hf O O Hf O Hf O O O O Hf Hf O O O Hf O O O Hf O O Hf O O O Hf O O O O O O Hf O Hf O O O Hf O O Hf O O Hf O O O Y Y O Y Y Ga O O O Y Ga Y O O O O O O", "tags": "11101001101000111110100100000011100101010110010010110101001111001000111022211212212212111122111211121212112121212212112221222121211121221212122111111111111111111111", "positions_angstrom": [[2.805, 5.862, 10.056], [1.682, 2.647, 13.316], [4.558, 0.227, 9.797], [3.048, 6.274, 8.492], [6.003, 6.339, 10.109], [3.704, 4.766, 6.026], [3.866, 1.414, 7.537], [5.023, -0.166, 14.667], [3.332, 0.175, 14.994], [5.513, 8.206, 5.412], [5.355, 9.022, 15.575], [8.765, 9.824, 6.344], [5.03, 0.634, 8.354], [2.208, 0.648, 5.588], [1.724, 9.166, 11.635], [8.448, 7.18, 10.638], [5.709, 7.484, 8.98], [2.003, 4.934, 12.26], [8.446, 1.441, 9.877], [8.962, 6.721, 6.536], [5.593, 6.664, 16.538], [8.94, 5.704, 7.815], [10.147, 10.12, 5.5], [2.949, 6.218, 11.65], [7.987, 1.631, 8.331], [7.657, 6.452, 5.565], [0.04, 3.918, 8.972], [5.44, 9.821, 7.462], [5.764, 9.775, 5.855], [8.961, 4.293, 8.612], [4.862, 3.974, 16.284], [8.217, 8.697, 10.1], [0.432, 1.224, 9.446], [3.611, 1.467, 5.936], [2.461, 5.691, 5.423], [6.465, 7.922, 16.081], [8.666, 0.412, 7.534], [8.049, 0.822, 11.317], [1.766, 6.825, 7.67], [0.501, 10.12, 9.102], [6.324, 6.992, 7.609], [8.048, 4.595, 9.947], [2.514, 3.348, 12.051], [6.371, 1.542, 8.404], [6.106, 6.777, 6.004], [6.898, 1.79, 11.869], [8.414, 3.063, 7.682], [5.112, 5.533, 5.6], [1.6, 9.408, 10.061], [1.471, 6.856, 6.061], [6.764, 8.685, 9.352], [9.584, 9.307, 9.439], [4.819, 0.511, 5.26], [4.3, 6.105, 12.489], [8.879, 8.308, 6.94], [4.042, 2.996, 12.266], [3.632, 4.993, 7.647], [3.628, 3.132, 5.614], [2.538, -0.058, 12.286], [10.06, 3.144, 11.412], [9.878, 10.177, 13.268], [7.83, 9.731, 11.304], [1.202, 9.896, 6.006], [1.726, 8.403, 5.527], [7.427, 5.898, 10.756], [1.096, 9.805, 7.611], [4.09, 7.516, 8.69], [7.354, 10.024, 5.528], [7.313, 7.176, 14.835], [2.014, 2.882, 10.584], [0.443, 2.765, 10.116], [10.402, 6.494, 5.794], [4.466, 8.75, 22.903], [9.723, 8.745, 22.915], [5.613, -0.004, 23.337], [3.347, 8.492, 19.269], [1.836, 3.519, 19.716], [0.687, 1.744, 21.518], [9.533, 2.955, 18.72], [5.938, 5.248, 21.518], [5.609, 3.499, 23.332], [4.374, 6.776, 19.172], [4.462, 5.246, 22.902], [8.469, 1.745, 21.332], [6.481, 2.792, 16.02], [1.804, -0.004, 21.8], [7.455, 6.788, 19.516], [0.685, 4.695, 14.068], [7.264, 3.752, 19.681], [2.813, -0.145, 16.967], [0.69, 8.746, 21.52], [8.464, 5.248, 21.331], [1.998, -0.019, 19.69], [9.264, 0.158, 18.529], [4.326, 3.874, 18.936], [1.799, 6.995, 21.796], [2.815, 3.867, 16.555], [4.343, 1.755, 19.137], [5.733, 1.099, 15.322], [3.173, 0.001, 23.276], [0.619, 7.04, 17.564], [0.366, 6.991, 23.33], [2.876, 5.234, 19.34], [5.608, 6.997, 23.333], [9.194, 0.937, 12.501], [0.943, 3.119, 16.731], [8.427, -0.003, 23.293], [9.345, 7.274, 14.68], [4.463, 1.746, 22.905], [4.27, -0.328, 18.489], [3.212, 5.243, 21.313], [10.366, 5.724, 15.821], [1.8, 3.494, 21.798], [3.218, 8.757, 21.315], [9.592, 3.59, 14.569], [5.944, 8.749, 21.523], [7.925, 1.722, 18.854], [7.56, 4.398, 16.985], [3.169, 3.498, 23.271], [9.721, 1.742, 22.915], [0.684, 5.244, 21.515], [6.008, 1.941, 18.125], [8.424, 6.997, 23.288], [7.054, 3.497, 21.814], [0.366, 3.493, 23.332], [7.086, -0.029, 19.745], [3.216, 1.744, 21.314], [9.892, 5.437, 18.244], [3.17, 6.998, 23.265], [2.365, 8.448, 17.489], [8.238, 8.795, 19.101], [8.901, 9.294, 14.193], [9.718, 5.243, 22.914], [2.232, 5.531, 17.469], [8.423, 3.496, 23.288], [8.473, 8.754, 21.332], [9.556, 3.883, 16.769], [0.37, -0.006, 23.335], [1.824, 7.024, 19.67], [7.058, -0.002, 21.817], [0.996, 0.392, 16.979], [5.943, 1.747, 21.524], [7.053, 6.998, 21.815], [8.322, 1.892, 16.689], [0.224, 9.219, 12.292], [0.372, 0.346, 14.379], [0.822, 1.698, 18.805], [5.663, 5.532, 14.035], [6.729, 3.665, 14.269], [5.912, 5.316, 18.205], [9.533, -0.159, 16.324], [2.0, 0.882, 13.772], [9.981, 8.096, 18.754], [7.538, 8.648, 17.101], [3.123, 1.856, 17.6], [8.301, 3.439, 12.712], [8.608, 5.112, 19.474], [4.793, 1.051, 11.677], [2.305, 7.691, 11.934], [7.256, 5.4, 12.287], [10.414, 8.242, 16.076], [5.218, -0.426, 13.135], [2.5, 4.727, 14.881], [10.221, 6.257, 13.289]]}, "run_times": ["melt and quench of 2 cells with the learned potential PET-MAD, 64 runs (164 atoms): 2,831 to 5,038 s each on 4 vCPUs (AMD EPYC, Intel Xeon).", "r²SCAN relaxation, 128 runs (164 atoms): 103 to 878 s each on 16 vCPUs (AMD EPYC, Intel Xeon).", "HSE06 single point, 4 runs (164 atoms): 434 to 702 s each on 16 vCPUs (AMD EPYC, Intel Xeon)."]}